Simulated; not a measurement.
{"formula": "KTl2NiBr6", "space_group": "P2_1/c", "property": "relaxed structure and formation energy", "method": {"name": "r²SCAN+U+rVV10 (U = 2.4 eV on Ni)", "program": "our DFT code", "known_error": "On oxides and halides with a U in our tests, it missed measured formation enthalpies by 0.03 eV per atom and volumes by 2% on average. Its competing phases and elements may have used any of our builds. Put on one zero, their energies agreed within 0.13 meV per atom in nine of ten, but about one magnetic run in fifty ended in another state."}, "notes": ["A learned potential took the relaxation's first steps, and DFT finished it. No distortion of lower symmetry was looked for, except any that an order of spins or orbitals brings, so the crystal may be unstable against one.", "The values with spin–orbit coupling rest on a further run, with no atom moved and the spins started along c. All the others leave it out. In our tests on six compounds, our DFT code and VASP differed by 0.01 eV per atom on average in the coupling's effect on the formation energy.", "The hull is built from a list of measured and predicted phases of these elements, in the same method. Most of those were relaxed by a learned potential and then loosely by DFT, which in a few left the potential's cell as it was.", "The energies of the metals with a U, and of O₂, F₂ and Cl₂, each have a shift that is fitted to measured formation enthalpies.", "The states at the Fermi level are averaged over about 0.1 eV.", "A label such as Br1 counts that element's sites, in the structure's order.", "The formation energy is relative to bcc K, hcp Tl, Ni's fitted energy and solid Br₂.", "Our list of phases has no other structure of this formula, so none was compared.", "r²SCAN+U+rVV10 can choose the wrong magnetic order, or give one to a crystal that really has none."], "caution": "Some of these results are doubtful; see the notes after them.", "values": {"formation_energy_eV_per_atom": -0.917, "energy_above_hull_meV_per_atom": 92, "band_gap_eV": 0.0, "states_at_fermi_level_per_eV_per_atom": 0.52, "unenhanced_sommerfeld_coefficient_mJ_per_K2_per_mol_of_atoms": 1.23, "density_g_per_cm3": 5.48, "volume_Å3_per_atom": 29.85, "magnetic_order": "antiferromagnetic", "kind_of_order_is_decided_in_this_method": true, "net_moment_μB_per_formula_unit": 0.0, "formation_energy_with_spin_orbit_eV_per_atom": -0.886, "band_gap_with_spin_orbit_eV": 0.0, "states_at_fermi_level_with_spin_orbit_per_eV_per_atom": 0.54, "dimensions_of_bonding": 3, "is_polar": false, "nearest_neighbours_Å": {"Ni–Br": 2.53, "Tl–Br": 3.05, "K–Br": 3.14}, "neighbours": {"K": "6 Br (2 at 3.14 and 4 at 3.21 Å) [KBr₆ octahedron, angles 82 to 98°]", "Tl": "7 Br at 3.05 to 3.53 Å [1 more Br at 3.97 Å]", "Ni": "6 Br (2 at 2.53 and 4 at 2.59 Å) [NiBr₆ octahedron]", "Br1": "1 Ni at 2.53 Å, 3 Tl (1 at 3.08, 1 at 3.44 and 1 at 3.53 Å) and 1 K at 3.14 Å", "Br2": "1 Ni at 2.59 Å, 2 Tl at 3.20 and 3.23 Å and 1 K at 3.21 Å", "Br3": "1 Ni at 2.59 Å, 2 Tl at 3.05 and 3.07 Å and 1 K at 3.21 Å"}, "lowest_mixture_of_other_formulas": [{"formula": "Tl2Br3", "space_group": "C2/c", "share_of_atoms": 0.5, "formation_energy_eV_per_atom": -0.826, "structure_is_from": "the Materials Project"}, {"formula": "NiBr2", "space_group": "R-3m", "share_of_atoms": 0.3, "formation_energy_eV_per_atom": -0.666, "structure_is_from": "the Materials Project"}, {"formula": "KBr", "space_group": "Fm-3m", "share_of_atoms": 0.2, "formation_energy_eV_per_atom": -1.979, "structure_is_from": "the Materials Project"}], "energy_above_that_mixture_meV_per_atom": 92}, "structure": {"cell": {"a": 7.045, "b": 8.032, "c": 12.498, "beta": 122.4}, "sites": [["K", "2a", 0, 0, 0], ["Tl", "4e", 0.2008, 0.0939, 0.7422], ["Ni", "2d", 0.5, 0, 0.5], ["Br", "4e", 0.1482, 0.1562, 0.4482], ["Br", "4e", 0.2817, 0.7783, 0.9187], ["Br", "4e", 0.4294, 0.067, 0.2791]], "relaxed_in": "r²SCAN+U+rVV10 (U = 2.4 eV on Ni)", "before_relaxation": {"source": "a calculated one from the Alexandria database", "space_group": "P2_1/c", "cell": {"a": 7.619, "b": 8.465, "c": 12.568, "beta": 122.63}, "sites": [["K", "2a", 0, 0, 0], ["Tl", "4e", 0.202, 0.0464, 0.7289], ["Ni", "2d", 0.5, 0, 0.5], ["Br", "4e", 0.192, 0.1708, 0.4813], ["Br", "4e", 0.2679, 0.7271, 0.9095], ["Br", "4e", 0.4039, 0.0857, 0.292]]}}, "notes_on_the_results": {"notes": ["The crystal's relaxation moved far from the starting structure.", "Through its 7 Br, Tl shares edges with 3 Tl and 3 Ni, and corners with 4 Tl and 1 Ni. Through its 6 Br, Ni shares edges with 6 Tl, and corners with 2 Tl. That count leaves out K.", "Occupations of the d shells' natural orbitals, out of 1 for each spin, with U = 2.4 eV on Ni: Ni, majority 1.00 × 4, 0.99 and minority 1.00 × 2, 0.99, 0.20, 0.19.", "The electrons with a U may settle in several states, and this is the lowest that a search found in this cell.", "The crystal comes out as a metal with its U, which suits insulators: a U favours moments, and an order of charges or orbitals that would open a gap can be missed."]}, "run_times": {"relaxation_and_ground_state": ["The learned potential PET-OMat, first guess at the structure, which DFT may not use (20 atoms): 11 s on 4 vCPUs (AMD EPYC).", "Our DFT code, r²SCAN+U+rVV10 single point, 23 runs: from 5 s (20 atoms, 36 k-points, light settings) to 1.7 min (40 atoms, 96 k-points, spin-polarised) on 16 vCPUs, summing to 8.8 min.", "Our DFT code, r²SCAN+U+rVV10 search for the lowest filling of the orbitals (20 atoms, 4 k-points, spin-polarised, light settings): 76 s on 4 vCPUs (AMD EPYC).", "Our DFT code, r²SCAN+U+rVV10 search for the lowest filling of the orbitals (40 atoms, 2 k-points, spin-polarised, light settings): 32 s on 16 vCPUs (Intel Xeon).", "Our DFT code, r²SCAN+U+rVV10 relaxation, 4 runs (spin-polarised): from 36 s (40 atoms, 36 k-points, 2 steps) to 90 s (40 atoms, 36 k-points, 9 steps) on 16 vCPUs (AMD EPYC), summing to 3.6 min.", "Our DFT code, r²SCAN+U+rVV10 single point with band energies (40 atoms, 96 k-points, bands at 124 k-points, spin-polarised): 2.2 min on 16 vCPUs (AMD EPYC).", "Our DFT code, r²SCAN+U+rVV10 single point with density of states (40 atoms, 16 k-points, 128-point k-mesh for the density of states, spin-polarised): 2.1 min on 16 vCPUs (Intel Xeon).", "Our DFT code, r²SCAN+U+rVV10+SOC single point with density of states (40 atoms, 16 k-points, 128-point k-mesh for the density of states): 7.5 min on 16 vCPUs (Intel Xeon).", "Together these used 6.7 vCPU-hours."]}}